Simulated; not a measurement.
{"formula": "C4H3O2N2I", "space_group": "P2_1", "property": "Bader charges", "method": {"name": "r²SCAN+rVV10, with Bader's analysis of the density", "program": "our DFT code", "known_error": "In our tests on over 100 crystals, our DFT code's and VASP's mean charges of an element differed by 0.01 e in the median, and by about 0.3 e at most, in perchlorates, where our DFT code's match a calculation with all the electrons."}, "notes": ["Sites are numbered by element in the order of the structure's list, and are given only where an element's atoms differ by 0.05 e or more.", "A Bader charge is not an oxidation state: in a salt it's usually smaller, and in an alloy it also counts how the atoms share the space.", "Our own script averages the atoms' charges, and gives any maximum of the density on a bond between two like atoms of a non-metal or metalloid to those atoms.", "The values leave out spin–orbit coupling.", "The remaining notes are on the crystal's structure and ground state.", "In a crystal of molecules, the gap in r²SCAN+rVV10 was typically 35 to 45% narrower than by G₀W₀ in our tests."], "structure": {"cell": {"a": 4.794, "b": 4.445, "c": 13.972, "beta": 93.55}, "sites": [["C", "2a", 0.0347, 0, 0.2435], ["C", "2a", 0.2062, 0.9364, 0.0874], ["C", "2a", 0.2269, 0.2148, 0.2681], ["C", "2a", 0.4143, 0.3162, 0.1981], ["H", "2a", 0.1178, 0.4178, 0.7088], ["H", "2a", 0.1239, 0.2038, 0.8575], ["H", "2a", 0.5242, 0.2279, 0.0609], ["O", "2a", 0.2087, 0.8007, 0.0108], ["O", "2a", 0.4117, 0.0195, 0.7905], ["N", "2a", 0.0219, 0.8693, 0.1554], ["N", "2a", 0.3872, 0.1647, 0.1117], ["I", "2a", 0.2652, 0.4027, 0.4041]], "relaxed_in": "r²SCAN+rVV10", "starting_structure": "a measured one from the Crystallography Open Database"}, "values": {"mean_charges_e": {"C": 0.95, "H": 0.41, "O": -1.26, "N": -1.34, "I": 0.18}, "charges_of_unlike_sites_e": {"C1": 0.49, "C2": 2.03, "C3": -0.2, "C4": 1.46, "H1": 0.15, "H2": 0.53, "H3": 0.54}, "mean_basin_volumes_Å3": {"C": 7.2, "H": 3.7, "O": 16.8, "N": 13.0, "I": 48.1}}, "ground_state": {"method": "r²SCAN+rVV10", "program": "our DFT code", "energy_above_hull_meV_per_atom": 164, "magnetic_order": "none"}, "run_times": {"this_property": ["Our DFT code, r²SCAN+rVV10 single point with Bader charges (24 atoms, 140 k-points): 17 s on 16 vCPUs (AMD EPYC)."]}}